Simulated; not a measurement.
{"formula": "SrLa3", "space_group": "P4/mmm", "property": "relaxed structure and formation energy", "method": {"name": "r²SCAN", "program": "dft", "known_error": "On alloys and other crystals with few anions or none in our tests, it missed measured formation enthalpies by 0.05 eV per atom and volumes by 1.5% on average. Its competing phases and elements may have used any of our builds. Put on one zero, their energies agreed within 0.13 meV per atom in nine of ten, but about one magnetic run in fifty ended in another state."}, "notes": ["The hull is built from a list of measured and predicted phases of these elements, in the same method. Most of those were relaxed by a learned potential and then loosely by DFT, which in a few left the potential's cell as it was.", "The states at the Fermi level are averaged over about 0.1 eV.", "A label such as La1 counts that element's sites, in the structure's order."], "caution": "Some of these results are doubtful; see the notes after them.", "structure": {"cell": {"a": 3.815, "c": 11.29}, "sites": [["Sr", "1a", 0, 0, 0], ["La", "1b", 0, 0, 0.5], ["La", "2h", 0.5, 0.5, 0.2796]], "relaxed_in": "r²SCAN", "before_relaxation": {"source": "a calculated one from the Alexandria database", "space_group": "P4/mmm", "cell": {"a": 3.797, "c": 11.134}, "sites": [["Sr", "1a", 0, 0, 0], ["La", "1b", 0, 0, 0.5], ["La", "2h", 0.5, 0.5, 0.2773]]}}, "values": {"formation_energy_eV_per_atom": 0.071, "energy_above_hull_meV_per_atom": 71, "cohesive_energy_eV_per_atom": 3.33, "band_gap_eV": 0.0, "states_at_fermi_level_per_eV_per_atom": 1.43, "unenhanced_sommerfeld_coefficient_mJ_per_K2_per_mol_of_atoms": 3.37, "density_g_per_cm3": 5.1, "volume_Å3_per_atom": 41.09, "magnetic_order": "antiferromagnetic", "kind_of_order_is_decided_in_this_method": true, "net_moment_μB_per_formula_unit": 0.0, "dimensions_of_bonding": 3, "is_polar": false, "nearest_neighbours_Å": {"La–La": 3.67, "Sr–Sr": 3.82}, "neighbours": {"Sr": "4 Sr at 3.82 Å and 8 La at 4.15 Å [cuboctahedron]", "La1": "12 La (8 at 3.67 and 4 at 3.82 Å) [cuboctahedron]", "La2": "8 La (4 at 3.67 and 4 at 3.82 Å) and 4 Sr at 4.15 Å [cuboctahedron]"}, "lowest_mixture_of_other_formulas": [{"formula": "La", "share_of_atoms": 0.75}, {"formula": "Sr", "share_of_atoms": 0.25}], "energy_above_that_mixture_meV_per_atom": 71}, "notes_on_the_results": {"notes": ["DFT reaches this structure both by itself and after a learned potential has taken the relaxation's first steps. No distortion of lower symmetry was looked for, except any that an order of spins or orbitals brings, so the crystal may be unstable against one.", "The formation energy is relative to fcc Sr (ferromagnetic in r²SCAN, unlike the real metal; the moments lower that metal by about 8 meV per Sr atom) and double hcp La.", "Another structure of this formula, one from the Materials Project in space group P6_3/mmc, lies 28 meV per atom above the crystal.", "DFT often gives a metal weak moments that the real one lacks, so this one's may not be real."]}, "run_times": {"relaxation_and_ground_state": ["The learned potential PET-MAD, first guess at the structure, which DFT may not use (4 atoms): 11 s on 4 vCPUs (AMD EPYC).", "r²SCAN single point, 13 runs: from 7 s (4 atoms, 196 k-points, light settings) to 2.6 min (8 atoms, 128 k-points, spin-polarised, light settings) on 4 vCPUs, summing to 6.2 min.", "r²SCAN single point (8 atoms, 128 k-points, spin-polarised, light settings): 15 s on 16 vCPUs (AMD EPYC).", "r²SCAN relaxation, 3 runs (4 atoms, spin-polarised): from 23 s (100 k-points, 4 steps) to 89 s (256 k-points, 9 steps) on 4 vCPUs (AMD EPYC), summing to 2.3 min.", "r²SCAN relaxation, 5 runs (spin-polarised): from 32 s (4 atoms, 1,296 k-points, 5 steps) to 3.5 min (8 atoms, 800 k-points, 5 steps) on 16 vCPUs (AMD EPYC), summing to 6.2 min.", "r²SCAN single point with band energies (8 atoms, 800 k-points, bands at 113 k-points, spin-polarised): 64 s on 16 vCPUs (AMD EPYC).", "Together these used 2.6 vCPU-hours."]}}